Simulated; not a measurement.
{"subject": "A step of wet etching: the Sn–O bond of Sn(CH₃)₂(OH)–OSn(OH)₂CH₃, attacked in water by F⁻, with 3 further water molecules", "context": "The cluster is a free molecule that stands for one site of a tin-oxo resist, with no lattice to hold it. A metal starts with at most four neighbours here, fewer than it has in many solids, and so may react far more easily than its film. Its levels include its uptake of water, which is taken to be fast, so they aren't like for like with a nonmetal's. It can take up only the case's own few waters, which it shares with any second metal, so it may still have too few. The etchant is met in ammonium fluoride and buffered HF. Clusters and etchants are crossed systematically, so this needn't be a workable etch, and one step's rate isn't a film's etch rate.", "cluster_smiles": "[CH3][Sn]([OH])([OH])[O:2][Sn:1]([CH3])([CH3])[OH]", "etchant_smiles": "[F-:3]", "numbered_atoms": "1 is the centre, 2 leaves it, and 3 or an atom like it attacks. Protons on N, O, S and halogens are free to move, so the names are of the starting forms.", "total_charge": -1, "method": {"search": "A learned potential (OrbMol-v2), with a correction for the solvent that we fitted to DFT, searched at random for the complexes, intermediates and saddles, with protons passing directly or by way of the other molecules. It kept only paths on which the named etchant breaks the named bond, though a water may bind the centre too, and which leave the cluster's other bonds whole. So an attack by another of the molecules, on another bond or on a capping group may be faster. It also left out structures with a further bridge to a metal, which can be much lower. Most of that search ran on a quicker network that we taught to copy the potential, which then refined the lowest. A second search tried more of the waters on each metal, and other ways of sharing them and their protons, at the minima and saddles of the likelier paths, and a third did so again at those that then seemed to decide the barrier. DFT converged those that seemed clearly lower, and ωB97M-V chose among them. B3LYP-D4 binds each of a metal's ligands about 10 kJ/mol more weakly than ωB97M-V. That, and its liking for H₃O⁺, were then allowed for in choosing those forms, the paths and the side wells. All structures are closed shells, so no path by way of radicals, or of the solid's own electrons and holes, was searched.", "structures_and_vibrations": "B3LYP-D4 in PySCF, in a C-PCM continuum of water with SMD's radii (but at least 2 Å for metals), then converged the lowest candidates, followed each saddle downhill to both its ends by relaxations in short steps, and gave the vibrations, by differences of its forces. Its basis is def2-SVP on H to F, and def2-TZVP on heavier atoms without the main groups' f functions, with diffuse functions on N, chalcogens and halogens. Every structure, vibration and energy here is from DFT or beyond. ", "energies": "Final energies are single points by PySCF, in the def2-TZVPD basis with density fitting, in SMD's continuum of water at 25 °C, with SMD18's radii for Br and I and at least 2 Å for each metal. Elements past Kr have def2's scalar-relativistic core potentials, and there is no other relativity, no spin–orbit coupling and no counterpoise correction. The second continuum is C-PCM, with 1.2 times the van der Waals radii (1.32 Å for H, and at least 2.4 Å for metals) and no surface tensions. The values in a vacuum are on the same structures. There most ions with two or more negative charges don't bind their last electrons, which only the basis holds in. CCSD(T) is a composite estimate of its basis limit in a vacuum, with ωB97M-V's solvation energy added: Hartree–Fock in quadruple zeta, MP2's correlation extrapolated from triple and quadruple zeta (both by PySCF), and Psi4's DLPNO-CCSD(T) less its local MP2 in triple zeta, with its normal cut-offs, but for a tight one on pairs and looser ones on triples. The bases are jun-cc-pV(n+d)Z for H, B to F and Al to Cl, cc-pwCVnZ for the d block, and aug-cc-pwCVnZ less its highest diffuse shell for the heavier p block, with core potentials from Cu on. The d block's outer cores and the heavier p block's d shells are correlated, and other cores are frozen. On 14 small reactions of ours, the local approximation was 0.014 eV (0.6% of their mean size) from canonical CCSD(T) on average, and at most 0.04 eV (3%), and bound every complex a little too weakly.", "charges_and_bond_orders": "Charges, Wiberg's bond orders (both in intrinsic atomic orbitals) and frontier levels are ωB97M-V's in SMD. Atoms are numbered by their lines in that point's own structure, and angles are in degrees.", "free_energies": "A free energy adds to each method's energy the zero-point and thermal terms of a rigid rotor and harmonic oscillator, with Grimme's free-rotor entropy for soft modes, at 1 mol/L. Each state is the lowest arrangement that was found for it, with no symmetry number or entropy of conformers, so values are for one bond. Changes of conformer and of hydrogen bonds, the moves of protons away from an intermediate's centre or within the reactants' and products' complexes, and a metal's uptake of water are all taken to be fast.", "barriers_and_rates": "The barrier is the largest rise in free energy along the path, from the separate reactants, their complex, or any intermediate that is reached before that rise's top. B3LYP-D4, with estimated thermal terms, judges which minima off the path are so reached. But where such a minimum seemed deep enough to raise the barrier, and its way in lay within about 30 kJ/mol of that top, ωB97M-V at 25 °C settles it for all methods. Every method's barrier is along the path that is lowest by ωB97M-V, which needn't be its own lowest. Rates are Eyring's, with no tunnelling or recrossing. The continuum is that of pure water at 25 °C at every temperature, which is a rough stand-in for a hot or concentrated bath, and its own entropy is counted in the energy. Bringing molecules together costs a gas's entropy here, so a barrier from the separate reactants probably grows too fast with temperature, by roughly 15 kJ/mol in 100 K, and these rates give no reliable activation energy."}, "known_errors": "These calculations missed their check against measurements, in every method. On 31 measured rates of molecules in water, ωB97M-V's barriers are 13 kJ/mol (17%) off on average, which is over a hundredfold in rate. It orders 49 of 53 clearly different pairs of molecules' rates rightly, but its differences are about as far off as the measured ones are large. Against 19 etch rates of Si, Ge and their compounds, each taken as one site's barrier, it's 27 kJ/mol (30%) off, and orders only 16 of 21 clear pairs rightly, so it doesn't predict selectivities. Its 22 activation energies are 30 kJ/mol (51%) too low on average. No molecule tested an oxidation, fluoride's attack on Si, or any bond of Si or Ge but Si–O, and nothing tested HfO₂, ZrO₂, a low-k film or any III–V compound but AlN. For metals, ωB97M-V's barriers are 15 kJ/mol (29%) too low on average for eight exchanges on dissolved Al and Ga. Against nine etch rates of metals' oxides they are 44 (54%) too low, and order only 8 of 14 clear pairs rightly. In our own tests, three new searches in place of the one, with an earlier and less thorough way of following them up, moved 102 barriers by 4 kJ/mol (6%) on average, 13 of them by over 10, and by at most 26. Converging and vibrating the structures again in a triple-zeta basis on every atom moved 21 smaller cases' barriers by 1.2 kJ/mol (1.4%) on average, and by at most 4. The forces leave out the grid's response. Adding it, on a finer grid, moved 34 structures' free energies by 0.3 kJ/mol on average (0.4% of a typical barrier), and by at most 3.", "separate_reactants": {"about": "The zero of every level is the cluster alone at 1 mol/L, and the etchant together with its waters at 1 mol/L, each in the continuum. Its metal has taken up no more water there, so the other levels include any that it then binds.", "cluster": {"centre": "Sn2", "centre's_charge": 1.76, "centre's_neighbours": [{"atoms": "Sn2–O5", "group": "O(Sn), which leaves", "length_ang": 2.024, "bond_order": 0.64, "charge": -1.06, "hydrogen_bonds_accepted": 0}, {"atoms": "Sn2–C1", "group": "CH₃", "length_ang": 2.133, "bond_order": 0.83, "charge": -0.88, "angle_from_the_leaving_atom": 107}, {"atoms": "Sn2–C3", "group": "CH₃", "length_ang": 2.133, "bond_order": 0.84, "charge": -0.88, "angle_from_the_leaving_atom": 106}, {"atoms": "Sn2–O4", "group": "OH", "length_ang": 2.053, "bond_order": 0.6, "charge": -0.93, "hydrogen_bonds_accepted": 1, "angle_from_the_leaving_atom": 100}], "highest_filled_eV": -9.97, "lowest_empty_eV": 0.33}, "etchant_with_its_waters": {"molecules": "F⁻ + 3 H₂O", "highest_filled_eV": -11.043, "imaginary_modes_counted_as_real_per_cm": ["44i"]}}, "mechanism": "binding first: the metal takes a new group, beside its waters or in place of one, and the bond breaks afterwards", "lowest_path_found": [{"point": "the reactants' complex", "molecules": "Sn₂C₃H₁₆O₆ + F⁻ + H₂O", "free_energy_at_25_C_kJ_per_mol": {"ωB97M-V": 6.4, "PBE0-D3(BJ)": 16.0, "r²SCAN-D4": 0.6, "LC-ωPBE-D3(BJ)": 13.9, "ωB97M-V in C-PCM": -7.3}, "energy_without_thermal_terms_by_ωB97M-V_kJ_per_mol": -73.1, "centre": "Sn6", "centre's_charge": 1.73, "centre's_neighbours": [{"atoms": "Sn6–O5", "group": "OH(Sn), which leaves", "length_ang": 2.065, "bond_order": 0.54, "charge": -0.89, "hydrogen_bonds_accepted": 0}, {"atoms": "Sn6–C7", "group": "CH₃", "length_ang": 2.131, "bond_order": 0.85, "charge": -0.87, "angle_from_the_leaving_atom": 111}, {"atoms": "Sn6–C8", "group": "CH₃", "length_ang": 2.134, "bond_order": 0.83, "charge": -0.87, "angle_from_the_leaving_atom": 109}, {"atoms": "Sn6–O9", "group": "OH₂", "length_ang": 2.53, "bond_order": 0.18, "charge": -0.8, "hydrogen_bonds_accepted": 0, "angle_from_the_leaving_atom": 79}, {"atoms": "Sn6–O12", "group": "OH", "length_ang": 2.082, "bond_order": 0.56, "charge": -1.0, "hydrogen_bonds_accepted": 0, "angle_from_the_leaving_atom": 92}]}, {"point": "saddle 1", "what": "Between the two ends of its descents, Sn6–F10 forms and Sn6–O11 breaks.", "unstable_mode_per_cm": "59i", "that_mode_mostly_changes": ["Sn6–F10"], "free_energy_at_25_C_kJ_per_mol": {"ωB97M-V": 14.2, "PBE0-D3(BJ)": 22.5, "r²SCAN-D4": 9.3, "LC-ωPBE-D3(BJ)": 21.1, "ωB97M-V in C-PCM": 10.3}, "energy_without_thermal_terms_by_ωB97M-V_kJ_per_mol": -60.5, "centre": "Sn6", "centre's_charge": 1.75, "centre's_neighbours": [{"atoms": "Sn6–O5", "group": "OH(Sn), which leaves", "length_ang": 2.068, "bond_order": 0.53, "charge": -0.89, "hydrogen_bonds_accepted": 0}, {"atoms": "Sn6–C7", "group": "CH₃", "length_ang": 2.131, "bond_order": 0.85, "charge": -0.87, "angle_from_the_leaving_atom": 107}, {"atoms": "Sn6–C8", "group": "CH₃", "length_ang": 2.128, "bond_order": 0.84, "charge": -0.87, "angle_from_the_leaving_atom": 108}, {"atoms": "Sn6–O9", "group": "OH", "length_ang": 2.045, "bond_order": 0.62, "charge": -0.92, "hydrogen_bonds_accepted": 1, "angle_from_the_leaving_atom": 94}, {"atoms": "Sn6–F10", "group": "F", "length_ang": 3.035, "bond_order": 0.05, "charge": -0.71, "hydrogen_bonds_accepted": 3, "angle_from_the_leaving_atom": 56}], "other_imaginary_modes_counted_as_real_per_cm": ["26i"]}, {"point": "intermediate 1", "what": "an intermediate with the bond whole, and a new group other than water on the metal", "molecules": "Sn₂C₃H₁₄O₅F⁻ + 2 H₂O", "free_energy_at_25_C_kJ_per_mol": {"ωB97M-V": -10.1, "PBE0-D3(BJ)": 2.4, "r²SCAN-D4": -16.3, "LC-ωPBE-D3(BJ)": -0.3, "ωB97M-V in C-PCM": -27.9}, "energy_without_thermal_terms_by_ωB97M-V_kJ_per_mol": -96.5, "centre": "Sn6", "centre's_charge": 1.77, "centre's_neighbours": [{"atoms": "Sn6–O5", "group": "OH(Sn), which leaves", "length_ang": 2.28, "bond_order": 0.32, "charge": -0.9, "hydrogen_bonds_accepted": 0}, {"atoms": "Sn6–C7", "group": "CH₃", "length_ang": 2.141, "bond_order": 0.81, "charge": -0.88, "angle_from_the_leaving_atom": 90}, {"atoms": "Sn6–C8", "group": "CH₃", "length_ang": 2.138, "bond_order": 0.81, "charge": -0.89, "angle_from_the_leaving_atom": 91}, {"atoms": "Sn6–O9", "group": "OH", "length_ang": 2.039, "bond_order": 0.61, "charge": -0.94, "hydrogen_bonds_accepted": 1, "angle_from_the_leaving_atom": 87}, {"atoms": "Sn6–F10", "group": "F", "length_ang": 2.112, "bond_order": 0.38, "charge": -0.75, "hydrogen_bonds_accepted": 0, "angle_from_the_leaving_atom": 172}]}, {"point": "held point 1", "what": "No lower saddle was found for this part, in which Sn6–O5 breaks. In its place this is the structure relaxed with O5–Sn6 held apart, from which DFT falls to the bonded side when it's let go.", "force_left_on_that_bond_eV_per_ang": 0.08, "free_energy_at_25_C_kJ_per_mol": {"ωB97M-V": 16.2, "PBE0-D3(BJ)": 31.2, "r²SCAN-D4": 11.5, "LC-ωPBE-D3(BJ)": 26.5, "ωB97M-V in C-PCM": 8.2}, "energy_without_thermal_terms_by_ωB97M-V_kJ_per_mol": -58.1, "centre": "Sn6", "centre's_charge": 1.75, "centre's_neighbours": [{"atoms": "Sn6–O5", "group": "OH(Sn), which leaves", "length_ang": 3.647, "bond_order": 0, "charge": -0.94, "hydrogen_bonds_accepted": 1}, {"atoms": "Sn6–C7", "group": "CH₃", "length_ang": 2.132, "bond_order": 0.83, "charge": -0.87, "angle_from_the_leaving_atom": 65}, {"atoms": "Sn6–C8", "group": "CH₃", "length_ang": 2.128, "bond_order": 0.84, "charge": -0.86, "angle_from_the_leaving_atom": 78}, {"atoms": "Sn6–O9", "group": "OH₂", "length_ang": 2.437, "bond_order": 0.21, "charge": -0.77, "hydrogen_bonds_accepted": 0, "angle_from_the_leaving_atom": 85}, {"atoms": "Sn6–F10", "group": "F", "length_ang": 2.109, "bond_order": 0.37, "charge": -0.7, "hydrogen_bonds_accepted": 1, "angle_from_the_leaving_atom": 92}, {"atoms": "Sn6–O11", "group": "OH", "length_ang": 2.029, "bond_order": 0.65, "charge": -0.96, "hydrogen_bonds_accepted": 0, "angle_from_the_leaving_atom": 173}]}, {"point": "the products' complex", "molecules": "SnCH₇O₄⁻ + SnC₂H₉O₂F + H₂O", "free_energy_at_25_C_kJ_per_mol": {"ωB97M-V": 8.2, "PBE0-D3(BJ)": 17.3, "r²SCAN-D4": -1.4, "LC-ωPBE-D3(BJ)": 18.0, "ωB97M-V in C-PCM": -7.7}, "energy_without_thermal_terms_by_ωB97M-V_kJ_per_mol": -78.1, "centre": "Sn6", "centre's_charge": 1.77, "centre's_neighbours": [{"atoms": "Sn6–O5", "group": "OH(Sn), which leaves", "length_ang": 5.072, "bond_order": 0, "charge": -1.0, "hydrogen_bonds_accepted": 0}, {"atoms": "Sn6–C7", "group": "CH₃", "length_ang": 2.132, "bond_order": 0.83, "charge": -0.88}, {"atoms": "Sn6–C8", "group": "CH₃", "length_ang": 2.134, "bond_order": 0.82, "charge": -0.88}, {"atoms": "Sn6–O9", "group": "OH₂", "length_ang": 2.426, "bond_order": 0.23, "charge": -0.78, "hydrogen_bonds_accepted": 0}, {"atoms": "Sn6–F10", "group": "F", "length_ang": 2.089, "bond_order": 0.4, "charge": -0.73, "hydrogen_bonds_accepted": 0}, {"atoms": "Sn6–O13", "group": "OH", "length_ang": 2.029, "bond_order": 0.63, "charge": -0.94, "hydrogen_bonds_accepted": 1}]}], "barrier": {"at_25_C_kJ_per_mol": {"ωB97M-V": 26.2, "PBE0-D3(BJ)": 31.2, "r²SCAN-D4": 27.8, "LC-ωPBE-D3(BJ)": 26.9, "ωB97M-V in C-PCM": 36.1}, "range_over_the_methods_kJ_per_mol": 9.9, "that_range_as_percent_of_ωB97M-V's_barrier": 38, "by_ωB97M-V_it_runs": "from intermediate 1 to held point 1", "its_parts_by_ωB97M-V_kJ_per_mol": {"energy_in_a_vacuum": 34.0, "the_continuum": 4.4, "zero_point_energy": -8.4, "thermal_enthalpy": 2.3, "minus_T_times_entropy": -6.0}, "the_same_rise_by_the_structures'_B3LYP-D4_kJ_per_mol": 32.3}, "rates": [{"celsius": 25, "barrier_by_ωB97M-V_kJ_per_mol": 26.2, "log10_of_the_rate_per_second_with_1_mol_per_L_of_etchant": {"ωB97M-V": 8.2, "PBE0-D3(BJ)": 7.3, "r²SCAN-D4": 7.9, "LC-ωPBE-D3(BJ)": 8.1, "ωB97M-V in C-PCM": 6.5}}, {"celsius": 80, "barrier_by_ωB97M-V_kJ_per_mol": 28.0, "log10_of_the_rate_per_second_with_1_mol_per_L_of_etchant": {"ωB97M-V": 8.7, "PBE0-D3(BJ)": 6.5, "r²SCAN-D4": 8.9, "LC-ωPBE-D3(BJ)": 7.2, "ωB97M-V in C-PCM": 7.7}}], "net_reaction": {"about": "That bond's reaction with the neutral reagent, between separate molecules in the continuum with no explicit water, each at 1 mol/L but for water, which is pure. Against eight measured equilibria, ωB97M-V's net reactions are 28 kJ/mol (109%) too favourable for the four in which HF replaces a borate's OH, and 6 (47%) off on average for the rest. Against the NBS tables (Wagman et al., J. Phys. Chem. Ref. Data 11, Suppl. 2, 1982), ωB97M-V in SMD hydrates a lone HF 14 kJ/mol (43%) too weakly, and a water 4 kJ/mol (16%) too strongly, which by itself makes the side with HF too high.", "smiles": "F + [CH3][Sn]([CH3])([OH])[O][Sn]([CH3])([OH])[OH] >> [CH3][Sn]([CH3])([OH])[F] + [CH3][Sn]([OH])([OH])[OH]", "free_energy_at_25_C_kJ_per_mol": {"ωB97M-V": -50.5, "PBE0-D3(BJ)": -47.9, "r²SCAN-D4": -50.7, "LC-ωPBE-D3(BJ)": -50.4, "CCSD(T)": -41.8, "ωB97M-V in C-PCM": -45.0}, "energy_without_thermal_terms_by_ωB97M-V_kJ_per_mol": -29.8}, "starts_in_the_search": 10557, "doubts": ["Some of these results are doubtful; see the notes after them."], "series": ["Sn(OH)–OSn(OH)₂CH₃, with OH or CH₃ on the centre, in which what changes is the number of CH₃ groups on the centre", "Sn(CH₃)₂(OH)–OSn(OH)₂CH₃ with each etchant"], "structures_ang": {"the separate cluster": ["C -0.303 2.762 0.240", "Sn -0.181 1.113 -1.106", "C -0.984 0.934 -3.074", "O 1.833 0.722 -1.176", "O -0.809 -0.524 -0.095", "Sn 0.174 -1.406 1.383", "C -0.379 -3.389 1.895", "O -0.074 -0.210 2.993", "O 2.107 -1.168 0.878", "H 0.204 2.470 1.172", "H 0.192 3.637 -0.204", "H -1.360 2.987 0.442", "H -2.081 0.984 -3.017", "H -0.669 -0.034 -3.487", "H -0.601 1.756 -3.695", "H 2.083 0.279 -2.002", "H 0.272 -3.721 2.714", "H -1.430 -3.380 2.215", "H -0.246 -4.025 1.010", "H 0.105 0.718 2.768", "H 2.148 -0.506 0.146"], "the reactants' complex": ["C -2.680 0.124 1.857", "Sn -1.738 1.406 0.438", "O -0.656 3.076 0.775", "O -3.407 2.562 -0.014", "O 0.183 0.320 0.783", "Sn 0.762 -1.571 0.190", "C 2.879 -1.699 -0.020", "C -0.906 -2.573 -0.685", "O 0.862 -0.330 -2.013", "F 1.910 2.205 0.753", "O -1.493 0.805 -1.498", "O 0.660 -2.308 2.134", "O 2.695 1.685 -1.627", "H -2.312 0.387 2.858", "H -3.769 0.253 1.802", "H -2.397 -0.910 1.618", "H 0.308 2.869 0.792", "H -3.173 3.334 -0.552", "H 3.260 -2.463 0.671", "H 3.306 -0.718 0.233", "H 3.134 -1.957 -1.057", "H -1.820 -2.084 -0.319", "H -0.857 -2.509 -1.780", "H -0.891 -3.623 -0.361", "H -0.009 0.149 -1.963", "H -2.123 1.247 -2.087", "H 0.942 0.980 0.784", "H 1.546 0.381 -1.926", "H -0.251 -2.285 2.465", "H 3.595 1.334 -1.570", "H 2.439 1.915 -0.683"], "saddle 1": ["C 3.153 -1.388 1.062", "Sn 1.548 -0.284 1.931", "O -0.303 -1.105 2.173", "O 2.075 -0.602 3.918", "O 0.816 0.167 -0.145", "Sn -0.702 1.382 -0.850", "C -0.221 1.903 -2.859", "C -2.523 0.705 0.020", "O -0.159 2.960 0.332", "F -0.198 -1.433 -1.863", "O -2.431 -1.195 -3.171", "O -0.996 -2.900 0.196", "O 1.450 1.700 2.250", "H 2.725 -2.128 0.372", "H 3.796 -0.690 0.508", "H 3.720 -1.884 1.860", "H -0.378 -1.472 3.068", "H 0.393 3.595 -0.151", "H -0.624 2.905 -3.062", "H 0.874 1.906 -2.955", "H -0.664 1.167 -3.542", "H -2.452 0.858 1.105", "H -3.357 1.287 -0.396", "H -2.650 -0.361 -0.208", "H 1.543 -0.061 4.520", "H -1.575 -1.277 -2.666", "H -2.975 -0.605 -2.630", "H -0.721 -2.395 -0.609", "H 0.679 -0.639 -0.711", "H 0.922 2.173 1.566", "H -0.765 -2.292 0.938"], "intermediate 1": ["C 2.907 1.830 1.141", "Sn 1.544 0.879 -0.200", "O 1.746 -1.085 -0.710", "O 2.454 1.298 -2.045", "O 0.210 0.097 1.318", "Sn -1.671 -1.180 1.148", "C -1.102 -2.278 2.895", "C -2.877 0.568 0.899", "O -0.888 -1.903 -0.589", "F -3.302 -2.459 0.741", "O 1.104 -0.093 -3.975", "O -0.113 1.838 -0.908", "O -1.339 -0.034 -2.540", "H 3.910 1.419 0.961", "H 2.901 2.908 0.926", "H 2.594 1.645 2.177", "H 2.126 -1.162 -1.600", "H 2.426 2.248 -2.237", "H -0.559 -3.179 2.572", "H -0.452 -1.664 3.533", "H -2.005 -2.571 3.449", "H -3.000 0.754 -0.177", "H -2.386 1.430 1.373", "H -3.860 0.398 1.359", "H 0.711 -0.149 2.111", "H 1.628 0.429 -3.315", "H 0.216 -0.151 -3.557", "H -0.767 1.942 -0.200", "H 0.078 -1.708 -0.634", "H -0.969 0.719 -2.019", "H -1.264 -0.784 -1.895"], "held point 1": ["C 3.587 2.158 -0.228", "Sn 1.503 1.758 -0.506", "O 1.005 0.237 -1.821", "O 1.241 3.109 -2.092", "O 1.246 0.356 1.049", "Sn -1.721 -1.627 0.295", "C 0.045 -2.770 0.640", "C -2.423 0.360 -0.004", "O -0.927 -1.536 -2.006", "F -2.296 -1.665 2.324", "O -3.237 -2.825 -0.325", "O 0.051 2.807 0.471", "O -0.400 0.191 3.208", "H 4.124 1.202 -0.155", "H 3.968 2.745 -1.075", "H 3.713 2.722 0.707", "H 1.112 0.584 -2.721", "H 0.304 3.222 -2.312", "H 0.364 -2.632 1.681", "H -0.205 -3.825 0.458", "H 0.834 -2.447 -0.051", "H -2.478 0.876 0.963", "H -3.424 0.287 -0.453", "H -1.745 0.893 -0.681", "H 1.690 -0.482 0.854", "H -2.989 -3.761 -0.283", "H -1.595 -1.174 -2.610", "H -0.235 2.308 1.252", "H -0.192 -0.843 -1.969", "H -1.100 -0.456 2.985", "H 0.181 0.229 2.404"], "the products' complex": ["C 4.261 -0.689 1.144", "Sn 2.264 -0.296 0.481", "O 1.165 -1.698 -0.537", "O 1.260 1.445 0.902", "O 2.856 0.547 -1.355", "Sn -2.203 0.238 -1.163", "C -4.135 0.674 -0.375", "C -0.716 1.356 -2.207", "O -1.380 1.188 0.912", "F -2.890 -0.704 -2.897", "O 1.273 -0.966 2.227", "O -1.401 -1.204 2.304", "O -1.562 -1.536 -0.415", "H 4.952 -0.608 0.294", "H 4.299 -1.699 1.575", "H 4.521 0.050 1.915", "H -0.575 -1.606 -0.487", "H -0.385 1.314 0.884", "H -4.248 0.129 0.572", "H -4.214 1.755 -0.190", "H -4.905 0.356 -1.090", "H -0.037 0.637 -2.689", "H -0.158 1.993 -1.510", "H -1.209 1.969 -2.975", "H -1.501 0.475 1.584", "H 1.665 -1.802 2.521", "H -0.405 -1.145 2.333", "H 1.404 -1.661 -1.477", "H -1.570 -1.468 1.365", "H 2.095 0.851 -1.872", "H 1.479 2.105 0.225"]}, "notes_on_the_results": {"doubts": ["The highest point of the climb is held point 1, and no saddle, so the barrier is only a rough one."]}, "run_times": ["search by a learned potential (OrbMol-v2) plus a model of solvation (31 atoms): 994 s on 32 vCPUs (AMD EPYC).", "convergence of saddles, with the descents to their ends, by B3LYP-D4 in C-PCM water, in PySCF, 3 runs (31 atoms): 549 to 1,151 s each on 16 vCPUs (Intel Xeon).", "relaxation of the lowest candidates by B3LYP-D4 in C-PCM water, in PySCF, 6 runs (31 atoms): 136 to 765 s each on 16 vCPUs (AMD EPYC, Intel Xeon).", "search by a learned potential (OrbMol-v2) plus a model of solvation, 7 runs (10 to 31 atoms): 76 to 1,362 s each on 16 vCPUs (AMD EPYC, Intel Xeon).", "vibrations by B3LYP-D4 in C-PCM water, in PySCF, 8 runs (31 atoms): 825 to 1,637 s each on 32 vCPUs (AMD EPYC, Intel Xeon).", "def2-TZVPD single points in PySCF, in four functionals in SMD water, and in ωB97M-V also in C-PCM and a vacuum, 8 runs (31 atoms): 722 to 1,167 s each on 8 vCPUs (AMD EPYC, Intel Xeon).", "relaxation of the lowest candidates by B3LYP-D4 in C-PCM water, in PySCF (21 atoms): 451 s on 8 vCPUs (AMD EPYC).", "vibrations by B3LYP-D4 in C-PCM water, in PySCF (21 atoms): 457 s on 16 vCPUs (AMD EPYC).", "relaxation of the lowest candidates by B3LYP-D4 in C-PCM water, in PySCF, 4 runs (2 to 12 atoms): 12 to 149 s each on 4 vCPUs (AMD EPYC, Intel Xeon).", "vibrations by B3LYP-D4 in C-PCM water, in PySCF, 4 runs (2 to 12 atoms): 7 to 194 s each on 4 vCPUs (AMD EPYC, Intel Xeon).", "search by a learned potential (OrbMol-v2) plus a model of solvation (2 atoms): 11 s on 4 vCPUs (AMD EPYC).", "def2-TZVPD single points in PySCF, in four functionals in SMD water, and in ωB97M-V also in C-PCM and a vacuum, 5 runs (2 to 21 atoms): 11 to 450 s each on 4 vCPUs (AMD EPYC, Intel Xeon)."]}